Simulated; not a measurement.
{"formula": "C14H9ClN2O2", "space_group": "P2_1", "property": "band gap", "method": {"name": "HSE06, without phonons or spin–orbit coupling, but for the values that name the coupling", "program": "dft", "known_error": ""}, "notes": ["HSE06's band edges were sought on its k-mesh, at points where the ground state's bands lie at or near their edges, and where its own levels pointed to a narrower gap. So a place that symmetry doesn't fix is usually taken from those bands, and is only rough.", "Coordinates of k are in the reciprocal axes of the conventional cell."], "structure": {"cell": {"a": 6.236, "b": 4.945, "c": 18.701, "beta": 97.1}, "sites": [["C", "2a", 0, -0.0277, 0.1201], ["C", "2a", 0.0292, 0.6164, 0.2954], ["C", "2a", 0.0452, 0.7008, 0.5836], ["C", "2a", 0.0455, 0.3038, 0.2202], ["C", "2a", 0.073, 0.8243, 0.3488], ["C", "2a", 0.0902, 0.5, 0.6346], ["C", "2a", 0.0817, 0.7714, 0.0795], ["C", "2a", 0.1321, 0.0954, 0.1769], ["C", "2a", 0.1644, 0.2248, 0.452], ["C", "2a", 0.2857, 0.8528, 0.3842], ["C", "2a", 0.2974, 0.6963, 0.0957], ["C", "2a", 0.3281, 0.0541, 0.4364], ["C", "2a", 0.3484, 0.0184, 0.1917], ["C", "2a", 0.4316, 0.8183, 0.1511], ["H", "2a", -0.0202, 0.6752, 0.0356], ["H", "2a", 0.1663, 0.537, 0.8928], ["H", "2a", 0.1706, 0.8391, 0.5715], ["H", "2a", 0.199, 0.3802, 0.4926], ["H", "2a", 0.252, 0.4741, 0.6622], ["H", "2a", 0.3942, 0.5674, 0.3305], ["H", "2a", 0.402, 0.2551, 0.8375], ["H", "2a", 0.4526, 0.1175, 0.2344], ["H", "2a", 0.4908, 0.0751, 0.4638], ["O", "2a", 0.1728, 0.0728, 0.7357], ["O", "2a", 0.4488, 0.6929, 0.3698], ["N", "2a", 0.1613, 0.8631, 0.786], ["N", "2a", 0.1699, 0.4555, 0.2708], ["Cl", "2a", 0.402, 0.4448, 0.0455]], "relaxed_in": "r²SCAN+rVV10", "starting_structure": "a measured one from the Crystallography Open Database"}, "values": {"band_gap_eV": 3.82, "gap_type": "indirect", "valence_top_at": "near k = (0.38, 0.48, −0.62)", "conduction_bottom_at": "Γ", "least_direct_gap_eV": 3.88, "least_direct_gap_at": "near k = (0.49, 0.46, −0.51)", "band_gap_with_spin_orbit_eV": 3.82}, "ground_state": {"method": "r²SCAN+rVV10", "program": "dft", "energy_above_hull_meV_per_atom": 320, "band_gap_eV": 3.06, "magnetic_order": "none"}, "notes_on_the_results": {"notes": ["Spin–orbit coupling doesn't change the gap in r²SCAN on this structure, and so is taken not to change HSE06's.", "The remaining notes are on the crystal's structure and ground state.", "Its volume ends 7% smaller than in the measured structure from which it began. The calculation leaves out thermal and zero-point expansion."]}, "run_times": {"this_property": ["HSE06 single point with band energies (56 atoms, 12 k-points, bands at 10 k-points): 1.7 min on 16 vCPUs (Intel Xeon).", "r²SCAN single point, 2 runs (56 atoms): 8 s (18 k-points) and 32 s (72 k-points) on 16 vCPUs.", "r²SCAN single point with band energies, 4 runs (56 atoms, 18 k-points): from 13 s (bands at 10 k-points) to 29 s (bands at 69 k-points) on 16 vCPUs (AMD EPYC), summing to 83 s.", "r²SCAN+SOC single point with band energies (56 atoms, 18 k-points, with a search for the band edges over many further k-points): 1.8 min on 16 vCPUs (AMD EPYC).", "Together these used 87 vCPU-minutes.", "Of these, the runs added for a study of the band edges with spin–orbit coupling (methods run: r²SCAN, r²SCAN+SOC) used 61 vCPU-minutes.", "A calculation may also rest on runs that weren't added for it."]}}